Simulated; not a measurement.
{"formula": "V4CrGa4", "space_group": "I4/mmm", "property": "magnetic ground state among collinear orders", "method": {"name": "r²SCAN", "program": "dft", "known_error": "On metals of V to Ni other than oxides and halides in our tests, it told rightly whether a magnet has a net moment or is an antiferromagnet in 82 of 96, made strong magnets' net moments 14% too large on average, and gave moments to 13 of 22 that have no magnetic order. Its competing phases and elements may have used any of our builds. Put on one zero, their energies agreed within 0.13 meV per atom in nine of ten, but about one magnetic run in fifty ended in another state."}, "notes": ["The moments are spins alone, and a site's is that within a sphere whose radius is about 0.4 of its atom's shortest bond.", "r²SCAN puts the magnetic metals Cr, Fe and Co too low in energy beside many of their compounds, so one that has been made can seem unstable, most of all where that element is among its competing phases.", "Plain r²SCAN's moments in the antiferromagnetic metals that we tested were about right where the measured ones are large, but 1 to 2 μB too high where those are about 2 μB or less. Plain r²SCAN also gives moments, small or large, to many metals that have no magnetic order."], "caution": "Some of these results are doubtful; see the notes after them.", "structure": {"cell": {"a": 8.779, "c": 3.26}, "sites": [["V", "8i", 0.3381, 0, 0], ["Cr", "2a", 0, 0, 0], ["Ga", "8h", 0.3322, 0.3322, 0]], "relaxed_in": "r²SCAN", "starting_structure": "a calculated one from the Alexandria database"}, "values": {"magnetic_order": "antiferromagnetic", "kind_of_order_is_decided_in_this_method": true, "net_moment_μB_per_formula_unit": 0.0, "site_moments_μB": {"V": [0.63, -0.63, 0.56, -0.56], "Cr": [3.01, -3.01]}, "list_of_orders": [{"order": "the ground state's order (spins opposed in all of the Cr–Cr pairs at 3.26 Å and half at 6.43 Å)", "energy_meV_per_magnetic_atom": -29}, {"order": "spins opposed in none of the Cr–Cr pairs at 3.26 Å and all at 6.43 Å", "energy_meV_per_magnetic_atom": -21}, {"order": "spins opposed in half of the Cr–Cr pairs at 3.26 Å and 3/4 at 6.43 Å", "energy_meV_per_magnetic_atom": -18.4}, {"order": "spins opposed in half of the Cr–Cr pairs at 3.26 Å and 1/4 at 6.43 Å", "energy_meV_per_magnetic_atom": -13.7}, {"order": "parallel spins", "energy_meV_per_magnetic_atom": 0}]}, "ground_state": {"method": "r²SCAN", "program": "dft", "energy_above_hull_meV_per_atom": 85}, "notes_on_the_results": {"notes": ["By their coarse meshes of k-points, the list's energies can be several meV off.", "Spins are opposed in half of the V–V pairs at 2.59 Å and in half at 2.84 Å.", "This is the lowest state found from six collinear starts. The list's distances and energies, per V or Cr atom, are from rougher runs with fewer k-points, on the structure relaxed from parallel spins. With the two compared states relaxed and with the full k-points, this state lies 33 meV per V or Cr atom below parallel spins. The list leaves out further states, from −6.5 up.", "In its magnetic order, a distortion strains the crystal by up to 0.7% and shifts atoms by up to 0.04 Å, which is averaged out in the structure that is given."]}}